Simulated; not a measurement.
{"formula": "Hf3Zr4", "space_group": "P6_3/m", "property": "plasma frequency and Fermi velocity", "method": {"name": "r²SCAN", "program": "The DFT code and BoltzTraP2 26.3.1", "known_error": "In our tests on 28 metals, its plasma frequencies missed the measured ones by 13% in the median and were mostly too high, most of all in the magnets Fe and FeSn, at 1.7 and 2.6 times the measured."}, "notes": ["BoltzTraP2 interpolated the bands from 546 irreducible k-points. The sums over the Fermi surface are at 300 K, without spin–orbit coupling. The plasma frequency is Drude's, unscreened. All electrons are taken to have one mean free path λ, which isn't calculated. Correlations that make electrons heavier are left out."], "values": {"plasma_frequency_eV": 3.59, "rms_fermi_velocity_1e5_m_per_s": 4.04, "resistivity_times_mean_free_path_1e-16_ohm_m2": 16.6, "lowest_plasma_frequency_eV": 3.37, "highest_plasma_frequency_eV": 3.99, "resistivity_times_mean_free_path_along_best_axis_1e-16_ohm_m2": 12.6, "resistivity_times_mean_free_path_along_worst_axis_1e-16_ohm_m2": 19.7}, "structure": {"cell": {"a": 8.538, "c": 5.106}, "sites": [["Hf", "6h", 0.0456, 0.2343, 0.25], ["Zr", "2c", "1/3", "2/3", 0.25], ["Zr", "6h", 0.4715, 0.3781, 0.25]], "relaxed_in": "r²SCAN", "starting_structure": "a calculated one from the Open Quantum Materials Database"}, "ground_state": {"method": "r²SCAN", "program": "dft", "energy_above_hull_meV_per_atom": 35, "magnetic_order": "none"}, "notes_on_the_results": {"notes": ["The plasma frequency is 3.37 eV in the ab plane and 3.99 along c, with a root mean square of 3.59. On their own k-mesh, these sums have 0.70 states per eV and atom at the Fermi level.", "The resistivity times λ is 19.7 × 10⁻¹⁶ Ω m² in the ab plane and 12.6 along c, with a harmonic mean of 16.6."]}, "run_times": {"this_property": ["r²SCAN single point with band energies, 7 runs (14 atoms, 200 k-points): from 12 s (bands at 40 k-points) to 43 s (bands at 546 k-points) on 16 vCPUs (AMD EPYC), summing to 3.2 min.", "BoltzTraP2, band interpolation and Boltzmann transport, 4 runs (14 atoms, 15 bands): from 4 s (84 irreducible k-points) to 6 s (210 irreducible k-points) on 4 vCPUs (AMD EPYC), summing to 20 s.", "Together these used 53 vCPU-minutes."]}}